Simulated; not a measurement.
{"formula": "ZnAlAsS", "space_group": "R3m", "property": "Seebeck coefficient against doping and temperature", "of": {"carriers": "holes"}, "method": {"name": "Boltzmann equation at a constant relaxation time, on r²SCAN's bands with spin–orbit coupling", "program": "The DFT code and BoltzTraP2 26.3.1"}, "notes": ["BoltzTraP2 interpolated the bands from 145 k-points that symmetry leaves distinct, and misses further points near the edges by about 1 meV.", "Each mass is that of one parabolic band with as many holes and the same conductivity or Seebeck coefficient.", "The values without an axis are for grains of all orientations side by side.", "While one sign of carrier conducts, the coefficient depends on how the relaxation time changes with energy, and not on its length. The second set of values has scattering in proportion to the density of states, which in doped crystals missed measurements by more, nearly always falling short, and sometimes had the wrong sign.", "Doping only moves the Fermi level in the static crystal's bands, which is crude at 10²¹ per cm³. Phonon drag and polarons are left out, and whether the crystal can be so doped or so heated isn't calculated.", "The remaining notes are on the crystal's structure and ground state.", "The gap in r²SCAN is typically 20 to 30% too narrow, by our tests."], "caution": "Some of these results are doubtful; see the notes after them.", "values": {"net_doping_per_cm3": [1e+18, 1e+19, 1e+20, 1e+21], "seebeck_coefficient_microvolt_per_K": {"300 K": [419, 233, 106, 43], "600 K": [560, 366, 198, 81], "900 K": [643, 446, 261, 111]}, "seebeck_coefficient_with_scattering_by_density_of_states_microvolt_per_K": {"300 K": [337, 152, 33, 25], "600 K": [453, 259, 99, 48], "900 K": [532, 336, 160, 67]}, "seebeck_coefficient_by_axis_microvolt_per_K": {"a": {"300 K": [418, 232, 106, 44], "600 K": [560, 366, 200, 81], "900 K": [644, 447, 263, 111]}, "c": {"300 K": [434, 247, 106, 26], "600 K": [553, 358, 180, 61], "900 K": [623, 427, 239, 110]}}, "conductivity_over_relaxation_time_1e18_per_ohm_m_s": {"300 K": [0.059, 0.56, 4.3, 33], "600 K": [0.045, 0.44, 3.9, 33], "900 K": [0.039, 0.38, 3.7, 32]}, "conductivity_over_relaxation_time_by_axis_1e18_per_ohm_m_s": {"a": {"300 K": [0.084, 0.79, 5.9, 47], "600 K": [0.063, 0.62, 5.5, 47], "900 K": [0.054, 0.54, 5.2, 46]}, "c": {"300 K": [0.011, 0.11, 0.9, 4.6], "600 K": [0.0086, 0.085, 0.76, 4.5], "900 K": [0.007, 0.069, 0.64, 4.5]}}, "undoped_seebeck_coefficient_microvolt_per_K": {"900 K": -502}, "undoped_seebeck_coefficient_with_scattering_by_density_of_states_microvolt_per_K": {"900 K": -935}, "undoped_seebeck_coefficient_by_axis_microvolt_per_K": {"a": {"900 K": -334}, "c": {"900 K": -952}}, "undoped_conductivity_over_relaxation_time_1e18_per_ohm_m_s": {"900 K": 8.2e-05}, "undoped_conductivity_over_relaxation_time_by_axis_1e18_per_ohm_m_s": {"a": {"900 K": 9e-05}, "c": {"900 K": 6.7e-05}}, "undoped_carriers_of_each_sign_per_cm3": {"900 K": 540000000000000.0}, "fermi_level_below_the_valence_band_top_eV": {"300 K": [-0.06, 0.01, 0.1, 0.32], "600 K": [-0.19, -0.07, 0.07, 0.31], "900 K": [-0.36, -0.18, 0.01, 0.29]}, "conductivity_mass_in_electron_masses": {"300 K": [0.47, 0.5, 0.66, 0.85], "600 K": [0.63, 0.64, 0.71, 0.86], "900 K": [0.73, 0.73, 0.77, 0.88]}, "seebeck_mass_in_electron_masses": {"300 K": [0.56, 0.59, 0.84, 1.4], "600 K": [0.84, 0.86, 1.0, 1.4], "900 K": [1.1, 1.1, 1.2, 1.4]}, "highest_power_factor_over_relaxation_time_1e10_W_per_m_K2_s": {"300 K": 7.0, "600 K": 22, "900 K": 40}, "doping_at_that_power_factor_per_cm3": {"300 K": 4e+20, "600 K": 6e+20, "900 K": 7e+20}, "seebeck_coefficient_at_that_power_factor_microvolt_per_K": {"300 K": 68, "600 K": 106, "900 K": 129}, "with_a_coefficient_of_at_least_100_microvolt_per_K": {"highest_power_factor_over_relaxation_time_1e10_W_per_m_K2_s": {"300 K": 5.1}, "doping_at_that_power_factor_per_cm3": {"300 K": 1e+20}, "seebeck_coefficient_at_that_power_factor_microvolt_per_K": {"300 K": 101}}, "gap_of_these_bands_eV": 1.73}, "structure": {"cell": {"a": 3.932, "c": 19.068}, "sites": [["Zn", "3a", 0, 0, 0], ["Al", "3a", 0, 0, 0.4972], ["As", "3a", 0, 0, 0.8733], ["S", "3a", 0, 0, 0.3762]], "relaxed_in": "r²SCAN", "starting_structure": "a calculated one from the Alexandria database"}, "ground_state": {"method": "r²SCAN", "program": "dft", "energy_above_hull_meV_per_atom": 3, "magnetic_order": "none"}, "notes_on_the_results": {"notes": ["The bands have a gap of 1.73 eV, against a gap of 1.82 eV without spin–orbit coupling.", "Within 0.3 eV of their top, the valence bands have maxima at Γ (one valley) and at Γ (one valley, 0.16 eV lower).", "The undoped values hang on the gap, and the coefficient above all on the assumption that electrons and holes have the same relaxation time. At 900 K they hold only for a perfect crystal, since a real one's defects can outnumber so few carriers. At 900 K the coefficient can be tens of μV/K off, since the sums count no state over 18 kT from the Fermi level. At 300 and 600 K the gap is too wide for the sums to give them.", "The highest power factor is sought among the dopings of 10¹⁷ to 10²¹ per cm³ that give the coefficient the carriers' own sign, and leave the Fermi level within 0.5 eV of the gap. At 300 K its coefficient is under 100 μV/K in size, so the carriers' own conduction of heat would leave a poor thermoelectric."], "on_the_method": {"known_error": "In our only tests with gaps over 1 eV in r²SCAN, on three oxides and TiCoSb, whose gaps reach 2.2 eV, it fell short of all 14 measured coefficients, typically by a third."}}, "run_times": {"this_property": ["r²SCAN+SOC single point with band energies, 3 runs (4 atoms, 108 k-points): from 12 s (bands at 45 k-points) to 15 s (bands at 70 k-points) on 4 vCPUs (AMD EPYC), summing to 40 s.", "BoltzTraP2, band interpolation and Boltzmann transport (4 atoms, 10 bands, 145 irreducible k-points): 8 s on 4 vCPUs (AMD EPYC).", "BoltzTraP2, band interpolation and search for valleys (4 atoms, 10 bands, 145 irreducible k-points): 5 s on 4 vCPUs (AMD EPYC).", "Together these used 3.5 vCPU-minutes."]}}